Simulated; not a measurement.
{"formula": "La3Bi2Te", "space_group": "Immm", "property": "optical response and colour of a metal", "method": {"name": "r²SCAN+rVV10", "program": "dft", "known_error": "In our tests on 21 metals, its reflectance near 633 nm missed the measured one by 4 percentage points in the median, but by 19 to 28 in copper, TiN and AuAl₂, and in an earlier test by 38 in VN."}, "notes": ["The spectrum is that of independent particles, without local fields or spin–orbit coupling. The free electrons' damping isn't calculated, but taken as 0.1 eV. The transitions between bands are smeared by 0.1 eV, and their lifetimes, which would smooth peaks and dips, are left out.", "A reflectance is a flat surface's at normal incidence, and the colour is that of its mirror reflection in daylight. They and ε are means over polarisations. The film is free-standing and has that mean ε, and the sunlight is AM1.5G. The sphere is far smaller than the wavelength, and a value for a range is a mean over photon energy.", "r²SCAN+rVV10 misplaces the f levels of La, so the transitions from or to them are unreliable.", "The lowest plasmon is taken as the first energy at which ε₁ rises through zero with an ε₂ under 2, or under 5 if that zero is sharp. The strongest peak of energy loss can lie far higher."], "values": {"unscreened_plasma_energy_of_free_electrons_eV": 3.31, "least_unscreened_plasma_energy_over_polarisations_eV": 3.25, "polarisation_of_plasmon_and_onset": "none, as they are those of the mean ε", "lowest_plasmon_eV": 0.96, "interband_onset_eV": null, "width_of_clear_window_above_plasmon_eV": 0.35, "reflectance_percent": {"450 nm": 36, "550 nm": 36, "633 nm": 35, "650 nm": 35}, "permittivity_at_633_nm": {"ε1": 10, "ε2": 8.6}, "interband_ε2": {"0.5 eV": 0.88, "0.75 eV": 0.3, "1 eV": 0.17, "1.25 eV": 0.45, "1.5 eV": 4.4, "2 eV": 8.6, "3 eV": 10, "5 eV": 10}, "colour_CIELAB": {"L*": 66, "a*": 0, "b*": -1, "C*": 1}, "sunlight_absorbed_by_an_opaque_piece_percent": 64, "daylight_through_a_10_nm_film_percent": 40, "width_of_hyperbolic_range_eV": 0.0, "absorption_of_a_small_sphere_in_water_um2_per_um3": {"400 to 700 nm": 11, "700 to 1350 nm": 3.8}, "mean_interband_ε2_from_800_to_2500_nm": 0.98}, "structure": {"cell": {"a": 4.651, "b": 6.571, "c": 13.93}, "sites": [["La", "2a", 0, 0, 0], ["La", "4i", 0, 0, 0.3317], ["Bi", "4j", 0.5, 0, 0.1663], ["Te", "2d", 0.5, 0, 0.5]], "relaxed_in": "r²SCAN+rVV10", "starting_structure": "a calculated one from the Open Quantum Materials Database"}, "ground_state": {"method": "r²SCAN+rVV10", "program": "dft", "energy_above_hull_meV_per_atom": 0, "magnetic_order": "none"}, "notes_on_the_results": {"notes": ["The free electrons' plasma energy is 3.31 eV (3.2 along a, 3.4 along b and 3.3 along c). With the transitions between bands, the lowest plasmon lies at 0.96 eV, where the mean ε₁ rises through zero and ε₂, with the free electrons' part, is 1.4. By axis, the lowest plasmons are: 0.96 eV along a, 0.95 eV along b and 0.97 eV along c.", "Up to 8 eV, the mean ε₂ of the transitions between bands has local peaks of 11 at 3.4 eV and 10 at 5.0 eV. It is already over 1 at 0.3 eV, the lowest energy that is looked at, so no onset is given. But it falls under 1 higher up. Counting only energies below 5 eV, it stays there longest from 0.48 eV, and that stretch ends at 1.31 eV. It stays under 1 from the plasmon up to 1.31 eV, which is a clear window of 0.35 eV.", "Between 0.5 and 5 eV, a small sphere of it in water absorbs with its most prominent peak at 0.86 eV, where its cross-section for each volume is 47 μm² per μm³ and ε is −3.4 + 1.8i for the polarisation that absorbs most. The sphere's plasmon needs ε₁ near −3.5 and a small ε₂.", "From 4.96 eV to 5.22 eV, ε₁ is negative for one polarisation and positive for another. But to count as hyperbolic it has to be larger in size than ε₂ in both, and no such range is 0.05 eV wide. Within that stretch it comes nearest at 5.09 eV, where ε is 0.78 + 10i along a, −0.80 + 11i along b and 0.25 + 11i along c."]}, "run_times": {"this_property": ["r²SCAN+rVV10 single point with independent-particle optics (6 atoms, 320 k-points, 160-point k-mesh for the optics, 135 bands, k·p interpolation between the k-points): 2.5 min on 4 vCPUs (AMD EPYC)."]}}